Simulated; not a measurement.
{"formula": "Pb3O4", "space_group": "P4_2/mbc", "property": "the gap and the moments in a hybrid functional", "method": {"name": "a hybrid functional, starting from the crystal as relaxed in r²SCAN", "program": "dft", "settings": {"hybrid": "B3LYP"}, "run_in": "B3LYP", "as_run": ["The DFT code calculated the crystal as relaxed in r²SCAN, with no atom moved, in B3LYP, which has 20% exact exchange at every range, with parameters fitted to molecules."], "in_general": "Bands and any moments are made self-consistent in the hybrid from the ground state's magnetic order, with atoms held and without spin–orbit coupling. The less a crystal screens, the more exact exchange it needs. In our tests against 125 nonmagnetic solids' measured gaps, HSE06 was mostly nearer where PBE0 gave under 5 eV, which averaged 0.5 too wide. PBE0 was nearer above. Beyond 6.5 eV both fell short. The DFT code gives the levels and the moments, and our own scripts find the band edges among them.", "caveats": ["Spin–orbit coupling, which is left out, may narrow this gap. In our tests on 186 insulators with lead, pooled over methods from PBE and r²SCAN to hybrids and G₀W₀, it took 0.3 eV off the gap in the median, and up to 1.4."]}, "notes": ["The DFT code calculated the crystal as relaxed in r²SCAN, with no atom moved, in B3LYP, which has 20% exact exchange at every range, with parameters fitted to molecules."], "structure": {"cell": {"a": 8.902, "c": 6.631}, "sites": [["Pb", "4d", 0, 0.5, 0.25], ["Pb", "8h", 0.1453, 0.1641, 0], ["O", "8g", 0.3289, 0.8289, 0.25], ["O", "8h", 0.0945, 0.6342, 0]], "relaxed_in": "r²SCAN", "starting_structure": "a measured one from the Crystallography Open Database"}, "values": {"band_gap_by_B3LYP_in_eV": 2.5}, "notes_on_the_results": {"notes": ["Band gap (B3LYP): 2.50 eV, indirect, from M to Γ. The least direct gap is 2.56 eV, at Γ. Spin–orbit coupling, which is left out, may narrow this gap. In our tests on 186 insulators with lead, pooled over methods from PBE and r²SCAN to hybrids and G₀W₀, it took 0.3 eV off the gap in the median, and up to 1.4. r²SCAN's own gap is 1.52 eV, and its least direct gap is 1.60 eV."]}, "run_times": {"this_calculation": ["B3LYP single point (28 atoms, 16 k-points): 42 s on 16 vCPUs (AMD EPYC)."]}}